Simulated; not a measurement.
{"formula": "Y8RhZn2", "space_group": "C2/m", "property": "relaxed structure and formation energy", "method": {"name": "r²SCAN", "program": "dft", "known_error": "On alloys and other crystals with few anions or none in our tests, it missed measured formation enthalpies by 0.05 eV per atom and volumes by 1.5% on average. Its competing phases and elements may have used any of our builds. Put on one zero, their energies agreed within 0.13 meV per atom in nine of ten, but about one magnetic run in fifty ended in another state."}, "notes": ["The hull is built from a list of measured and predicted phases of these elements, in the same method. Most of those were relaxed by a learned potential and then loosely by DFT, which in a few left the potential's cell as it was.", "In our tests the cohesive energies of 22 transition metals missed by 0.4 eV per atom on average, and a compound carries its elements' errors in proportion.", "The states at the Fermi level are averaged over about 0.1 eV.", "A label such as Y1 counts that element's sites, in the structure's order.", "The formation energy is relative to hcp Y (ferromagnetic in r²SCAN, unlike the real metal; the moments lower that metal by about 40 meV per Y atom), fcc Rh and hcp Zn.", "Our list of phases has no other structure of this formula, so none was compared."], "caution": "Some of these results are doubtful; see the notes after them.", "values": {"formation_energy_eV_per_atom": -0.281, "energy_above_hull_meV_per_atom": 57, "cohesive_energy_eV_per_atom": 4.04, "band_gap_eV": 0.0, "states_at_fermi_level_per_eV_per_atom": 0.6, "unenhanced_sommerfeld_coefficient_mJ_per_K2_per_mol_of_atoms": 1.42, "density_g_per_cm3": 5.34, "volume_Å3_per_atom": 26.7, "magnetic_order": "ferromagnetic", "kind_of_order_is_decided_in_this_method": false, "net_moment_μB_per_formula_unit": 0.34, "dimensions_of_bonding": 3, "is_polar": false, "nearest_neighbours_Å": {"Y–Zn": 2.82, "Y–Rh": 2.88}, "neighbours": {"Y1": "1 Rh at 2.93 Å, 8 Y at 3.39 to 3.68 Å and 2 Zn at 3.46 Å", "Y2": "1 Rh at 2.88 Å, 3 Zn (1 at 2.89 and 2 at 3.12 Å) and 7 Y at 3.44 to 3.68 Å", "Y3": "3 Zn (1 at 2.82 and 2 at 3.29 Å) and 8 Y at 3.45 to 3.65 Å", "Y4": "1 Zn at 2.93 Å, 2 Rh at 3.05 Å and 8 Y at 3.28 to 3.81 Å", "Rh": "8 Y (2 at 2.88, 2 at 2.93 and 4 at 3.05 Å) [cube]", "Zn": "9 Y at 2.82 to 3.46 Å"}, "lowest_mixture_of_other_formulas": [{"formula": "Y2Zn", "space_group": "Pnma", "share_of_atoms": 0.545, "formation_energy_eV_per_atom": -0.273, "structure_is_from": "OQMD"}, {"formula": "Y3Rh", "space_group": "Pnma", "share_of_atoms": 0.364, "formation_energy_eV_per_atom": -0.52, "structure_is_from": "the Materials Project"}, {"formula": "Y", "share_of_atoms": 0.091}], "energy_above_that_mixture_meV_per_atom": 57}, "structure": {"cell": {"a": 17.618, "b": 5.139, "c": 6.718, "beta": 105.05}, "sites": [["Y", "4i", 0.0879, 0, 0.4352], ["Y", "4i", 0.1596, 0, 0.9668], ["Y", "4i", 0.2987, 0, 0.6778], ["Y", "4i", 0.4704, 0, 0.2123], ["Rh", "2a", 0, 0, 0], ["Zn", "4i", 0.3106, 0, 0.2668]], "relaxed_in": "r²SCAN", "before_relaxation": {"source": "a calculated one from the Alexandria database", "space_group": "C2/m", "cell": {"a": 17.583, "b": 5.139, "c": 6.749, "beta": 104.88}, "sites": [["Y", "4i", 0.0891, 0, 0.4382], ["Y", "4i", 0.1589, 0, 0.9661], ["Y", "4i", 0.2986, 0, 0.6813], ["Y", "4i", 0.4715, 0, 0.2161], ["Rh", "2a", 0, 0, 0], ["Zn", "4i", 0.3105, 0, 0.2685]]}}, "notes_on_the_results": {"notes": ["DFT reaches this structure both by itself and after a learned potential has taken the relaxation's first steps. No distortion of lower symmetry was looked for, except any that an order of spins or orbitals brings, so the crystal may be unstable against one.", "The magnetic order is undecided, since the lowest states are too close to rank with confidence. DFT often gives a metal weak moments that the real one lacks, so this one's may not be real."]}, "run_times": {"relaxation_and_ground_state": ["The learned potential PET-MAD, first guess at the structure, which DFT may not use (11 atoms): 13 s on 4 vCPUs (AMD EPYC).", "r²SCAN single point, 2 runs (11 atoms, 36 k-points, spin-polarised): 25 to 27 s each on 4 vCPUs (AMD EPYC).", "r²SCAN single point, 12 runs: from 8 s (11 atoms, 196 k-points, light settings) to 54 s (22 atoms, 98 k-points, spin-polarised, light settings) on 16 vCPUs, summing to 5.5 min.", "r²SCAN relaxation, 2 runs (11 atoms, spin-polarised): 15 s (64 k-points, 4 steps) and 55 s (144 k-points, 8 steps) on 16 vCPUs (AMD EPYC).", "r²SCAN single point with band energies (11 atoms, 320 k-points, bands at 233 k-points, spin-polarised): 73 s on 16 vCPUs (Intel Xeon).", "Together these used 2.2 vCPU-hours."]}}